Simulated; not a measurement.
{"formula": "Ba4SiAs4", "space_group": "P4_2/nmc", "property": "refractive index and optical absorption", "method": {"name": "r²SCAN+rVV10 by independent particles, moved to HSE06's gap, without excitons, local fields, phonons or spin–orbit coupling", "program": "dft", "known_error": "In our tests on 54 crystals with direct gaps over 1.2 eV, it missed the refractive index measured below the gap by 3% on average, while Abbe numbers were about a quarter too high, and absorption near the edge was often only half the measured."}, "notes": ["Coordinates of k are in the reciprocal axes of the conventional cell."], "caution": "Some of these results are doubtful; see the notes after them.", "values": {"refractive_index_at_long_wavelengths": 2.97, "electronic_permittivity": 8.82, "refractive_index_at_589_nm": 3.33, "refractive_index_at_589_nm_by_polarisation": {"across c": 3.22, "along c": 3.56}, "birefringence_at_long_wavelengths": 0.057, "birefringence_at_589_nm": 0.344, "abbe_number": null, "onset_of_direct_absorption_at_1_per_μm_eV": 1.35, "onset_above_band_gap_eV": 0.48, "onset_of_direct_absorption_at_10_per_μm_eV": 1.72, "direct_absorption_at_589_nm_per_μm": 15, "efficiency_of_an_ideal_solar_cell_0.5_μm_thick_by_direct_absorption_percent": 19.4}, "structure": {"origin_choice": 2, "cell": {"a": 9.333, "c": 6.796}, "sites": [["Ba", "8g", 0.25, 0.019, 0.5671], ["Si", "2a", 0.75, 0.25, 0.75], ["As", "8g", 0.25, 0.533, 0.0564]], "relaxed_in": "r²SCAN+rVV10", "starting_structure": "a calculated one from the Alexandria database"}, "ground_state": {"method": "r²SCAN+rVV10", "program": "dft", "energy_above_hull_meV_per_atom": 31, "magnetic_order": "none"}, "notes_on_the_results": {"notes": ["Every transition is moved up by 0.35 eV, which makes the least direct gap 0.95 eV, as in HSE06. The band gap in HSE06 is 0.87 eV, and without phonons nothing is absorbed between the two.", "The transition across r²SCAN+rVV10's least direct gap, at a point near k = (0, 0, 0.2), is forbidden or nearly so: its Kane energy 2|p|²/m is under 0.01 eV. The first transition at that point whose mean Kane energy is 1 eV or more lies 0.94 eV higher.", "Direct absorption that is under 1 per μm, but can still matter in a thick piece, begins at the least direct gap of 0.95 eV.", "The polarisations' onsets lie close together: their spread, from where one reaches 1 per μm to where all do, is 0.06 eV.", "Up to 8 eV, the mean ε₂, smoothed by 0.1 eV, has peaks of 7.6 at 2.9 eV and 10 at 5.1 eV.", "Light of 589 nm lies above the direct gap, so the index there is the real part of a complex one, which we haven't tested and which can change fast with the wavelength. The mean index doesn't rise from 656 nm to 486, where it is 3.32 and 3.30, so it has no Abbe number.", "Sunlight (AM1.5G) offers 52.1 mA/cm² above the band gap of 0.87 eV, of which a film 500 nm thick on a mirror, with no reflection at its front, absorbs 36.8 by direct transitions. With only the radiative loss of a perfect absorber with that gap, a film's efficiency would be 19.4%.", "Spin–orbit coupling, which is left out, narrows the band gap by 0.05 eV, and may move the onsets by as much.", "The onsets share the error of HSE06's gap. In our tests on 27 semiconductors to which it gave under 1 eV, HSE06 missed the measured gap by 0.2 eV on average.", "The remaining notes are on the crystal's structure and ground state.", "The crystal lies 31 meV per atom above another structure of this formula, a measured one (COD 1536002) in space group P-43n.", "At its size, the gap in r²SCAN+rVV10 is typically 20 to 40% too narrow, by our tests, and can be under half the real one."]}, "run_times": {"this_property": ["HSE06 single point with band energies (18 atoms, 36 k-points, bands at 4 k-points): 25 s on 32 vCPUs (AMD EPYC).", "r²SCAN+rVV10 single point with independent-particle optics (18 atoms, 54 k-points, 246 bands, k·p interpolation between the k-points): 2.3 min on 4 vCPUs (AMD EPYC).", "r²SCAN+rVV10 single point with independent-particle optics (18 atoms, 54 k-points, 1 k-point for the optics, 70 empty bands): 60 s on 4 vCPUs (AMD EPYC).", "Together these used 27 vCPU-minutes."]}}